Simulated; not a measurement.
{"formula": "NaMnF3", "space_group": "Pnma", "property": "altermagnetism and spin splitting", "method": {"name": "r²SCAN+U (U = 1.7 eV on Mn)", "program": "dft", "known_error": "Its classing of a given order agreed with a second analysis for all 137 antiferromagnets in our tests, and r²SCAN overstated the largest splitting by 40% in the one metal that we set against photoemission (Yang et al., arXiv:2405.12575)."}, "notes": ["In the calculated order, spins are opposed in all of the Mn–Mn pairs at 3.98 Å and in none at 5.51 Å. The real crystal's pattern can be another.", "A mean splitting is over a k-mesh with points where symmetry allows no splitting, which in our tests made it typically 5% too low, and can hide most of a small one.", "The remaining notes are on the crystal's structure and ground state.", "In our tests on five chlorides and bromides, the gap in r²SCAN with a U was up to 1.5 eV too narrow. We have tested no fluoride, whose gap may be several eV too narrow.", "r²SCAN+U can choose the wrong magnetic order, or give one to a crystal that really has none."], "structure": {"cell": {"a": 5.756, "b": 7.968, "c": 5.506}, "sites": [["Na", "4c", 0.0616, 0.25, 0.5182], ["Mn", "4a", 0, 0, 0], ["F", "4c", 0.4428, 0.25, 0.3757], ["F", "8d", 0.1951, 0.5656, 0.3098]], "relaxed_in": "r²SCAN+U (U = 1.7 eV on Mn)", "starting_structure": "a measured one from the Crystallography Open Database"}, "values": {"is_altermagnet": true, "largest_spin_moment_within_a_sphere_μB": 4.25, "wave_type": "d", "mean_splitting_in_the_top_1_eV_of_filled_states_eV": 0.002, "mean_splitting_in_the_bottom_1_eV_of_empty_states_eV": 0.005, "largest_splitting_in_those_filled_states_eV": 0.017, "is_clearly_below_other_sorts_of_order": true, "best_other_order_less_best_altermagnet_meV_per_magnetic_atom": 3.3}, "ground_state": {"method": "r²SCAN+U", "program": "dft", "energy_above_hull_meV_per_atom": 0, "magnetic_order": "antiferromagnetic"}, "notes_on_the_results": {"notes": ["It is an altermagnet, of d-wave type. No translation or inversion takes one spin's atoms to the other's, but a twofold screw rotation does. So the two spins' bands are split, with a sign that changes across two surfaces through Γ. Of the orders that were searched, the best that isn't an altermagnet lies 3.3 meV per Mn higher. That compares the best order of each sort on the structure and k-points of the search's rougher runs, and so leaves out what each gains by relaxing. An order that alternates from cell to cell is no altermagnet. For each of the 7 distinct ways to double the cell, the one that is most like this order was also run, with no atom moved from this order's own relaxed structure. The lowest of those, which alternates across the (010) planes, lies 3.3 meV per Mn higher. The energy that is given for the best other order counts the lowest of the doubled cells too.", "The splittings leave out spin–orbit coupling, and are between each band and the same band of the other spin at its k-point. The largest splitting found in the top 1 eV of the filled states is 0.017 eV, between −0.18 and −0.16 eV from the valence top, at a point near k = (0, 0.33, 0.17). Bands are paired in order of energy, which understates a splitting where they cross. Here k is in the reciprocal axes of the conventional cell."]}, "run_times": {"this_property": ["r²SCAN+U single point, 8 runs (spin-polarised): from 12 s (20 atoms, 96 k-points) to 53 s (40 atoms, 48 k-points) on 16 vCPUs (AMD EPYC), summing to 4.9 min."]}}